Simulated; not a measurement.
{"formula": "Ti3NiAl2N", "space_group": "Fd-3m", "property": "surface energy and work function", "of": {"face": "(1 1 0)", "terminations": ["half a plane of Al, with 2 Ti at 0.17 Å beneath it as cut", "half a plane of Al, with Ti2NiAl2N at 1.32 Å beneath it as cut"]}, "method": {"name": "r²SCAN on a slab", "program": "dft", "known_error": "In our r²SCAN tests, work functions were 0.2 eV too low on average and up to 0.7 (37 faces of 16 crystals), and five elements' mean surface energies within 21% of measurement; compounds' are untested."}, "notes": ["The slab has no spin, so any moment that Ni would take up at the face is left out.", "The surface stress is rough: in our test on one face of a metal, it went from 0.8 to 1.9 N/m with the mesh and the thickness.", "The cut leaves half of one plane on each side, and a face that ends in a whole plane can have very different values.", "The cut breaks 22.1 Ti–Ti (2.97 to 3.01 Å), 17.7 Ti–Al (2.69 to 2.94 Å), 7.7 Ni–Al (2.44 Å), 6.6 Ti–N (2.11 Å), 6.6 Ti–Ni (2.93 Å) and 3.3 Al–Al (2.64 Å) bonds per nm², for the two new faces together.", "The slab's two sides differ, so its energy and stress are their means, and any pair of numbers is in the order of the terminations.", "The slab is bare and stoichiometric. A learned potential (PET-OMat) chose its cut and starting positions, from which r²SCAN relaxed it, with its middle held. A reconstruction may have been missed, and no other thickness was tried."], "structure": {"origin_choice": 2, "cell": {"a": 11.318}, "sites": [["Ti", "48f", 0.4397, 0.125, 0.125], ["Ni", "16c", 0, 0, 0], ["Al", "32e", 0.2074, 0.2074, 0.2074], ["N", "16d", 0.5, 0.5, 0.5]], "relaxed_in": "r²SCAN", "starting_structure": "a measured one from the Crystallography Open Database", "slab": {"atoms": 84, "thickness_A": 12.0, "surface_cell": {"a": 8.0, "b": 11.32, "gamma": 90.0}}}, "values": {"mean_surface_energy_J_per_m2": 2.47, "work_function_eV": [3.71, 3.95], "mean_tensile_surface_stress_averaged_over_directions_N_per_m": 1.8, "outer_atoms_move_out_from_slab_middle_A": [{"Al": 0.04}, {"Al": -0.07}]}, "ground_state": {"method": "r²SCAN", "program": "dft", "energy_above_hull_meV_per_atom": 0, "magnetic_order": "none"}, "notes_on_the_results": {"notes": ["Another cut of this face gives 2.42 J/m², as the mean of its two sides."]}, "run_times": {"this_property": ["The learned potential PET-OMat, first guess at the structure, which DFT may not use (28 atoms): 11 s on 4 vCPUs (AMD EPYC).", "The learned potential PET-OMat, screening and relaxations of candidate slabs, 4 runs: from 78 s (at most 112 atoms, 1 face) to 3.5 min (at most 112 atoms, 5 faces) on 16 vCPUs, summing to 7.8 min.", "r²SCAN relaxation in a fixed cell (56 atoms, 25 k-points, cell with vacuum, 5 steps): 4.5 min on 4 vCPUs (Intel Xeon Platinum 8259CL).", "r²SCAN relaxation in a fixed cell, 4 runs (cell with vacuum): from 46 s (56 atoms, 25 k-points, 5 steps) to 3.6 min (84 atoms, 20 k-points, 5 steps) on 16 vCPUs (Intel Xeon), summing to 7.7 min.", "r²SCAN single point, 3 runs: from 1.9 min (56 atoms, 49 k-points, cell with vacuum) to 9.0 min (28 atoms, 595 k-points) on 4 vCPUs (Intel Xeon), summing to 13 min.", "r²SCAN single point, 5 runs: from 56 s (56 atoms, 49 k-points, cell with vacuum) to 2.3 min (84 atoms, 35 k-points, cell with vacuum) on 16 vCPUs (Intel Xeon), summing to 7.0 min.", "Together these used 7.2 vCPU-hours.", "These runs were for 5 cuts of its faces together."]}}